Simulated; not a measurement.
{"formula": "ZrW2O8", "space_group": "P2_13", "property": "the elastic constants, and the bulk, shear and Young's moduli, in HSE06", "method": {"name": "small strains in HSE06, starting from the crystal as relaxed in HSE06", "program": "dft", "run_in": "HSE06", "as_run": ["The DFT code strained the relaxed crystal in HSE06. Its stresses are corrected for a coarse k-mesh by runs of r²SCAN."], "in_general": "The crystal is relaxed in HSE06, with D3 dispersion if its ground state is in HSE06+D3 or has layers, chains or molecules, and strained slightly along each independent direction, in its magnetic order. Each cell's atoms are relaxed on a coarse k-mesh, and r²SCAN's change of stress on a fine one corrects for that, except in magnetic, correlated or nearly gapless insulators. The moduli are Hill's means at 0 K. The DFT code relaxes the crystal and each strained cell's atoms, and gives the stresses. Our own scripts combine them and fit the constants."}, "notes": ["The DFT code strained the relaxed crystal in HSE06. Its stresses are corrected for a coarse k-mesh by runs of r²SCAN."], "values": {"bulk_modulus_in_HSE06_in_GPa": 100, "shear_modulus_in_HSE06_in_GPa": 34, "Young's_modulus_in_HSE06_in_GPa": 93}, "structure": {"cell": {"a": 9.199}, "sites": [["Zr", "4a", 0.2511, 0.2511, 0.2511], ["W", "4a", 0.5924, 0.5924, 0.5924], ["W", "4a", 0.8507, 0.8507, 0.8507], ["O", "4a", 0.4856, 0.4856, 0.4856], ["O", "4a", 0.7424, 0.7424, 0.7424], ["O", "12b", 0.0365, 0.8072, 0.8175], ["O", "12b", 0.0438, 0.3034, 0.1884]], "relaxed_in": "HSE06", "starting_structure": "a measured one from the Crystallography Open Database"}, "notes_on_the_results": {"notes": ["Elastic constants in GPa (atoms relaxed under strains of about 1%): C₁₁ = 157, C₁₂ = 71.9, C₄₄ = 29.8.", "A polycrystal, by Hill's mean: bulk modulus 100 GPa, shear modulus 34.4 GPa, Young's modulus 92.6 GPa, Poisson's ratio 0.35.", "Held at the hybrid's lattice and not its own, and with its atoms relaxed, r²SCAN gives a bulk modulus of 101 GPa and a shear modulus of 32.0 GPa."]}, "run_times": {"this_calculation": ["r²SCAN relaxation in a fixed cell for the elastic constants, 3 runs (44 atoms, 32 k-points): from 79 s (7 steps) to 3.8 min (6 steps) on 16 vCPUs, summing to 6.8 min.", "HSE06 relaxation in a fixed cell for the elastic constants, 2 runs (44 atoms, 4 k-points, 5 steps): 32 to 49 s each on 16 vCPUs.", "r²SCAN single point for the elastic constants, 2 runs (44 atoms, 4 k-points): 12 to 13 s each on 4 vCPUs (AMD EPYC).", "r²SCAN single point for the elastic constants, 2 runs (44 atoms, 32 k-points): 16 to 18 s each on 16 vCPUs (AMD EPYC).", "Together these used 2.4 vCPU-hours."]}}